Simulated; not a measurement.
{"formula": "WMoNiP3", "space_group": "C2/m", "property": "Bader charges", "method": {"name": "r²SCAN, with Bader's analysis of the density", "program": "our DFT code", "known_error": "In our tests on over 100 crystals, our DFT code's and VASP's mean charges of an element differed by 0.01 e in the median, and by about 0.3 e at most, in perchlorates, where our DFT code's match a calculation with all the electrons."}, "notes": ["Sites are numbered by element in the order of the structure's list, and are given only where an element's atoms differ by 0.05 e or more.", "A Bader charge is not an oxidation state: in a salt it's usually smaller, and in an alloy it also counts how the atoms share the space.", "Our own script averages the atoms' charges, and gives any maximum of the density on a bond between two like atoms of a non-metal or metalloid to those atoms.", "Electrons between the atoms, as in an electride, count as an atom's unless the density has a maximum there.", "The values leave out spin–orbit coupling."], "values": {"mean_charges_e": {"W": 1.02, "Mo": 0.9, "Ni": 0.19, "P": -0.7}, "charges_of_unlike_sites_e": {"P1": -0.56, "P2": -0.82, "P3": -0.73}, "mean_basin_volumes_Å3": {"W": 13.6, "Mo": 13.3, "Ni": 10.1, "P": 15.7}}, "structure": {"cell": {"a": 12.596, "b": 3.267, "c": 8.465, "beta": 105.19}, "sites": [["W", "4i", 0.1746, 0, 0.8738], ["Mo", "4i", 0.3235, 0, 0.6323], ["Ni", "2a", 0, 0, 0], ["Ni", "2d", 0, 0.5, 0.5], ["P", "4i", 0.0184, 0, 0.3101], ["P", "4i", 0.3177, 0, 0.3461], ["P", "4i", 0.3742, 0, 0.9385]], "relaxed_in": "r²SCAN", "starting_structure": "a calculated one, made by putting other elements into a structure from the Materials Project or the Crystallography Open Database and relaxing it with the learned potential PET-OMat"}, "ground_state": {"method": "r²SCAN", "program": "our DFT code", "energy_above_hull_meV_per_atom": 66, "magnetic_order": "none"}, "run_times": {"this_property": ["Our DFT code, r²SCAN single point with Bader charges (12 atoms, 576 k-points): 22 s on 16 vCPUs (AMD EPYC)."]}}